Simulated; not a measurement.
{"formula": "C15H21BrO2", "space_group": "P2_1", "property": "refractive index and optical absorption", "method": {"name": "r²SCAN+rVV10 by independent particles, moved to HSE06's gap, without excitons, local fields, phonons or spin–orbit coupling", "program": "dft", "known_error": "In our tests on three crystals of molecules or rare-gas atoms the refractive index was 6 to 9% too high, partly because their relaxed cells are denser than the measured ones."}, "notes": ["The onsets rest on HSE06's gap, which is too narrow in such crystals, and leave out excitons, which lower a real edge and so take back much of that error, or reverse it. In our two tests, that gap lay 0.3 and 0.4 eV above the measured edge of absorption.", "Coordinates of k are in the reciprocal axes of the conventional cell.", "The remaining notes are on the crystal's structure and ground state.", "In a crystal of molecules, the gap in r²SCAN+rVV10 was typically 35 to 45% narrower than by G₀W₀ in our tests."], "values": {"refractive_index_at_long_wavelengths": 1.72, "electronic_permittivity": 2.96, "refractive_index_at_589_nm": 1.75, "refractive_index_at_589_nm_by_polarisation": {"along b": 1.72, "nearly perpendicular to the bc plane": 1.74, "at 6° from c": 1.79}, "birefringence_at_long_wavelengths": 0.058, "birefringence_at_589_nm": 0.065, "abbe_number": 34, "onset_of_direct_absorption_at_1_per_μm_eV": 5.05, "onset_above_band_gap_eV": 0.03, "onset_of_direct_absorption_at_10_per_μm_eV": 5.08, "direct_absorption_at_589_nm_per_μm": 0, "efficiency_of_an_ideal_solar_cell_0.5_μm_thick_by_direct_absorption_percent": 0.0}, "structure": {"cell": {"a": 5.398, "b": 9.107, "c": 13.298, "beta": 96.38}, "sites": [["C", "2a", 0.0089, 0, 0.205], ["C", "2a", 0.075, 0.9493, 0.5696], ["C", "2a", 0.0977, 0.5257, 0.8931], ["C", "2a", 0.1153, 0.4107, 0.7323], ["C", "2a", 0.121, 0.0648, 0.6534], ["C", "2a", 0.1402, 0.7887, 0.5942], ["C", "2a", 0.323, 0.4623, 0.9302], ["C", "2a", 0.3411, 0.3443, 0.7675], ["C", "2a", 0.3767, 0.8555, 0.8061], ["C", "2a", 0.3959, 0.0868, 0.6957], ["C", "2a", 0.4181, 0.7589, 0.6241], ["C", "2a", 0.4424, 0.3709, 0.8671], ["C", "2a", 0.4597, 0.0146, 0.7992], ["C", "2a", 0.4786, 0.2486, 0.7], ["C", "2a", 0.4953, 0.7485, 0.7376], ["H", "2a", 0.0101, 0.0397, 0.7155], ["H", "2a", 0.0369, 0.3964, 0.6543], ["H", "2a", 0.0476, 0.1684, 0.6212], ["H", "2a", 0.029, 0.7453, 0.6515], ["H", "2a", 0.0848, 0.725, 0.5257], ["H", "2a", 0.122, 0.4543, 0.4606], ["H", "2a", 0.1843, 0.0496, 0.2336], ["H", "2a", 0.1779, 0.9831, 0.5067], ["H", "2a", 0.1733, 0.8481, 0.7929], ["H", "2a", 0.3017, 0.2599, 0.2485], ["H", "2a", 0.3232, 0.7495, 0.2699], ["H", "2a", 0.3384, 0.5218, 0.1788], ["H", "2a", 0.3706, 0.0787, 0.855], ["H", "2a", 0.4061, 0.4855, 1.0062], ["H", "2a", 0.3796, 0.8224, 0.1045], ["H", "2a", 0.424, 0.8177, 0.8841], ["H", "2a", 0.4496, 0.637, 0.76], ["H", "2a", 0.4682, 0.4082, 0.5987], ["H", "2a", 0.4802, 0.1491, 0.4881], ["H", "2a", 0.4749, 0.3447, 0.4091], ["H", "2a", 0.5143, 0.0379, 0.6428], ["O", "2a", 0.4527, 0.3014, 0.5981], ["O", "2a", 0.4948, 0.6224, 0.5807], ["Br", "2a", 0.0619, 0.1558, 0.0222]], "relaxed_in": "r²SCAN+rVV10", "starting_structure": "a measured one from the Crystallography Open Database"}, "ground_state": {"method": "r²SCAN+rVV10", "program": "dft", "energy_above_hull_meV_per_atom": 132, "magnetic_order": "none"}, "notes_on_the_results": {"notes": ["Every transition is moved up by 0.81 eV, which makes the least direct gap 5.05 eV, as in HSE06. The band gap in HSE06 is 5.02 eV, and without phonons nothing is absorbed between the two.", "The transition across r²SCAN+rVV10's least direct gap, at the zone-boundary point k = (0.5, 0, −0.5), is weak: its Kane energy 2|p|²/m is 0.92 eV, as a mean over polarisations. That is summed over the 2 transitions within about 0.03 eV of the lowest. The first transition at that point whose mean Kane energy is 1 eV or more lies 0.20 eV higher. But absorption is strong just above that gap, so the transition across the least direct gap doesn't describe the edge.", "The polarisations' onsets lie close together: their spread, from where one reaches 1 per μm to where all do, is 0.01 eV.", "Up to 12 eV, the mean ε₂, smoothed by 0.1 eV, has peaks of 3.1 at 5.5 eV, 2.3 at 6.1 eV and 2.7 at 9.6 eV."]}, "run_times": {"this_property": ["HSE06 single point with band energies (78 atoms, 8 k-points, bands at 4 k-points): 25 s on 32 vCPUs (AMD EPYC).", "r²SCAN+rVV10 single point with independent-particle optics (78 atoms, 36 k-points, 18-point k-mesh for the optics, 270 bands, k·p interpolation between the k-points): 38 s on 16 vCPUs (AMD EPYC).", "r²SCAN+rVV10 single point with independent-particle optics (78 atoms, 36 k-points, 1 k-point for the optics, 111 empty bands): 56 s on 16 vCPUs (Intel Xeon).", "Together these used 38 vCPU-minutes."]}}